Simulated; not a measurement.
{"formula": "ErBe3P3", "space_group": "R-3", "property": "relaxed structure and formation energy", "method": {"name": "r²SCAN", "program": "our DFT code", "known_error": "On compounds of trivalent lanthanides with 4f in the core in our tests, it missed measured volumes by 1.5% and five formation enthalpies by 0.1 eV per atom on average. Its competing phases and elements may have used any of our builds. Put on one zero, their energies agreed within 0.13 meV per atom in nine of ten, but about one magnetic run in fifty ended in another state."}, "notes": ["A learned potential took the relaxation's first steps, and DFT finished it. No distortion of lower symmetry was looked for, except any that an order of spins or orbitals brings, so the crystal may be unstable against one.", "The hull is built from a list of measured and predicted phases of these elements, in the same method. Most of those were relaxed by a learned potential and then loosely by DFT, which in a few left the potential's cell as it was.", "Er is calculated as trivalent, with its 4f electrons held in the core, so their moment and levels are left out. Its PAW file is pslibrary's, regenerated with an added f projector that was set by agreement with VASP.", "Holding 4f in the core leaves false steps in formation energy from one lanthanide to the next. The energy above the hull mostly cancels these steps. A frozen 4f shell overstates the lanthanides' contraction. In our r²SCAN tests against measured cells, insulators' volumes were typically 2% too large with Pr or Nd and 1 to 2% too small with Dy to Tm, against 0.5% too large with Y, La or Lu."], "caution": "Some of these results are doubtful; see the notes after them.", "values": {"formation_energy_eV_per_atom": -0.787, "energy_above_hull_meV_per_atom": 0, "band_gap_eV": 0.59, "gap_is_direct": false, "least_direct_gap_eV": 1.33, "density_g_per_cm3": 4.26, "volume_Å3_per_atom": 16.0, "magnetic_order_without_4f_moments": "none", "dimensions_of_bonding": 3, "is_polar": false, "nearest_neighbours_Å": {"Be–P": 2.2, "Er–P": 2.76}, "neighbours": {"Er": "6 P at 2.76 Å, 6 Be (3 at 3.18 and 3 at 3.20 Å) and 3 Er at 3.68 Å [ErP₆ octahedron, angles 84 to 96°]", "Be": "4 P at 2.20 to 2.24 Å, 3 Be (2 at 2.65 and 1 at 2.69 Å) and 2 Er at 3.18 and 3.20 Å [BeP₄ tetrahedron, angles 106 to 113°]", "P": "4 Be at 2.20 to 2.24 Å and 2 Er at 2.76 Å"}, "lowest_mixture_of_other_formulas": [{"formula": "Be3P2", "space_group": "P4_2/nmc", "share_of_atoms": 0.714, "formation_energy_eV_per_atom": -0.331, "structure_is_by_analogy": true}, {"formula": "ErP", "space_group": "Fm-3m", "share_of_atoms": 0.286, "formation_energy_eV_per_atom": -1.871, "structure_is_from": "the Materials Project"}], "energy_above_that_mixture_meV_per_atom": -16}, "structure": {"cell": {"a": 6.373, "c": 19.106}, "sites": [["Er", "6c", 0, 0, 0.1663], ["Be", "18f", -0.001, 0.3305, 0.9579], ["P", "18f", 0.0009, 0.3319, 0.4084]], "relaxed_in": "r²SCAN", "before_relaxation": {"source": "a guess, made by putting other elements into another crystal's structure, and relaxing or resizing it with learned potentials", "space_group": "R-3", "cell": {"a": 6.402, "c": 19.077}, "sites": [["Er", "6c", 0, 0, 0.1665], ["Be", "18f", 0.0014, 0.3318, 0.9579], ["P", "18f", 0.0004, 0.3304, 0.4086]]}}, "notes_on_the_results": {"notes": ["With a gap as narrow as this crystal's, r²SCAN can put the wrong valley lowest, as it does in Ge.", "Through its 6 P, Er shares edges with 3 Er and 6 Be, and corners with 12 Be. Through its 4 P, Be shares edges with 2 Er and 3 Be, and corners with 4 Er and 6 Be (Be–P–Be 111 to 113°).", "The formation energy is relative to hcp Er (taken without spin, though weak 5d moments would lower that metal by about 20 meV per atom in r²SCAN with 4f frozen), hcp Be and black P (measured enthalpies usually start from red P or else from white P, which lies higher).", "Learned potentials relaxed some other structures of this formula and put them higher, and DFT didn't calculate them, so one may still be lower. The nearest is in space group P6_3/mmc, and is estimated to lie about 50 meV per atom higher.", "The relaxed crystal is itself among the listed phases, one built by analogy with a form of ErBe₃As₃.", "No moments survive from a start with parallel spins.", "The band gap is indirect, from Γ to the zone-boundary point k = (0.5, 0, 0.5). The least direct gap lies at Γ. Here k is in the reciprocal axes of the conventional cell.", "At its size, the gap in r²SCAN is typically 20 to 40% too narrow, by our tests, and can be under half the real one."]}, "run_times": {"relaxation_and_ground_state": ["The learned potential PET-OMat, first guess at the structure, which DFT may not use (14 atoms): 15 s on 4 vCPUs (Intel Xeon).", "Our DFT code, r²SCAN single point, 3 runs (14 atoms): from 9 s (50 k-points, spin-polarised) to 18 s (200 k-points) on 4 vCPUs (Intel Xeon), summing to 43 s.", "Our DFT code, r²SCAN relaxation (14 atoms, 98 k-points, 5 steps): 4 s on 16 vCPUs (AMD EPYC).", "Our DFT code, r²SCAN single point with band energies (14 atoms, 100 k-points, bands at 113 k-points): 4 s on 16 vCPUs (AMD EPYC).", "Our DFT code, r²SCAN single point with band energies (14 atoms, 100 k-points, bands at 10 k-points): 12 s on 4 vCPUs (Intel Xeon).", "Together these used 6.8 vCPU-minutes."]}}